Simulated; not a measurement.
{"formula": "YWN3", "space_group": "R3c", "property": "lattice thermal conductivity", "of": {"temperature_K": 300}, "method": {"name": "the phonons' Boltzmann equation with three-phonon, four-phonon and isotope scattering, and wave-like tunnelling between branches, on forces from r²SCAN", "program": "The DFT code, phono3py 4.13 and FourPhonon 1.3, with our own scripts for the force constants", "known_error": "In our test of r²SCAN near 300 K on 44 crystals that are bonded in three dimensions, it lay typically 13% above single crystals' measured values and 50% above polycrystals', and one in ten was off by a factor of 2."}, "notes": ["The crystal is taken as perfectly ordered, and any mixing of its elements on one kind of site, as in a solid solution, would usually lower the conductivity, and greatly if their masses differ widely.", "The conductivity is a mean over directions, for the perfect lattice as it is at 0 K, whether or not that survives to this temperature.", "The force constants were fitted to the forces in 142 randomly displaced supercells, with Born charges found by perturbation theory with r²SCAN.", "The strongest bonds set the cubic forces' share, which says little of a loosely held atom.", "The carriers' medians are weighted by the heat that each mode carries, and that of the free path needn't be the product of the other two. These medians follow whichever modes still carry the heat, so more scattering can raise them.", "Branches are counted from the lowest at each wavevector.", "The phonons' mesh has 729 wavevectors, and a listed mode's share of the heat is that of all its equivalent wavevectors together. The modes nearest Γ also stand for the longer waves that the mesh misses, so their shares, and those of the lowest frequencies, depend on the mesh.", "Tunnelling between branches is in the conductivity, and is left out of the shares of the heat and of the medians.", "Wavevectors q are in the reciprocal axes of the conventional cell.", "The values leave out spin–orbit coupling.", "The remaining notes are on the crystal's structure and ground state.", "The gap in r²SCAN is typically 20 to 30% too narrow, by our tests.", "With spin–orbit coupling a gap in r²SCAN is usually too narrow, so it needn't be nearer the real one than the gap without."], "caution": "The crystal's structure or ground state is in some doubt; see the notes after the results.", "structure": {"cell": {"a": 5.544, "c": 13.78}, "sites": [["Y", "6a", 0, 0, 0], ["W", "6a", 0, 0, 0.2412], ["N", "18b", 0.0857, 0.3364, 0.3018]], "relaxed_in": "r²SCAN", "starting_structure": "a calculated one from the Materials Project"}, "values": {"conductivity_W_per_m_K": 7.7, "conductivity_by_axis_W_per_m_K": {"a": 8.3, "b": 8.3, "c": 6.5}, "isotopically_pure_conductivity_W_per_m_K": 7.7, "conductivity_in_100_nm_grains_W_per_m_K": 5.0, "conductivity_by_axis_within_one_100_nm_grain_W_per_m_K": {"a": 5.5, "b": 5.5, "c": 4.2}, "frequency_below_which_heat_is_carried_in_100_nm_grains_cm-1": {"50%": 87, "90%": 310}, "percent_of_heat_by_the_lowest_three_branches_in_100_nm_grains": 63, "lattice_thermal_diffusivity_mm2_per_s": 3.0, "isochoric_heat_capacity_MJ_per_m3_K": 2.54, "heat_carriers": {"median_free_path_nm": 38, "median_speed_km_per_s": 3.3, "median_lifetime_ps": 9.8, "percent_of_heat_capacity_that_carries_half_the_heat": 0.81}, "frequency_below_which_heat_is_carried_cm-1": {"50%": 68, "90%": 198}, "percent_of_heat_by_frequency_cm-1": {"0 to 50": 27, "50 to 100": 44, "100 to 150": 12, "150 to 200": 7, "200 to 250": 2, "250 to 300": 1, "300 to 350": 2, "over 350": 5}, "percent_of_heat_by_branch": {"1": 19, "2": 24, "3": 33, "4": 3, "5": 2, "6": 1, "7 to 30": 18}, "modes_that_carry_the_most_heat": [{"branch": 3, "at": "q = (1/9, 0, 0)", "equivalent_wavevectors": 6, "frequency_cm-1": 52, "speed_km_per_s": 6.5, "lifetime_ps": 37, "percent_of_heat": 10.6}, {"branch": 3, "at": "q = (0, 0, 1/3)", "equivalent_wavevectors": 2, "frequency_cm-1": 47, "speed_km_per_s": 5.8, "lifetime_ps": 55, "percent_of_heat": 4.9}, {"branch": 2, "at": "q = (1/9, 0, 0)", "equivalent_wavevectors": 6, "frequency_cm-1": 27, "speed_km_per_s": 3.4, "lifetime_ps": 62, "percent_of_heat": 4.8}, {"branch": 3, "at": "q = (0, 1/9, 1/3)", "equivalent_wavevectors": 6, "frequency_cm-1": 68, "speed_km_per_s": 5.8, "lifetime_ps": 20, "percent_of_heat": 4.1}, {"branch": 3, "at": "q = (1/9, 0, 1/3)", "equivalent_wavevectors": 6, "frequency_cm-1": 71, "speed_km_per_s": 6.0, "lifetime_ps": 15, "percent_of_heat": 3.4}, {"branch": 1, "at": "q = (1/9, 0, 0)", "equivalent_wavevectors": 6, "frequency_cm-1": 25, "speed_km_per_s": 3.7, "lifetime_ps": 30, "percent_of_heat": 2.8}, {"branch": 2, "at": "q = (1/9, 0, 1/3)", "equivalent_wavevectors": 6, "frequency_cm-1": 37, "speed_km_per_s": 3.1, "lifetime_ps": 41, "percent_of_heat": 2.5}, {"branch": 2, "at": "q = (0, 1/9, 1/3)", "equivalent_wavevectors": 6, "frequency_cm-1": 40, "speed_km_per_s": 3.5, "lifetime_ps": 29, "percent_of_heat": 2.2}], "heat_capacity_weighted_anharmonic_linewidth_percent_of_frequency": 2.3, "cubic_forces_at_classical_thermal_displacements_percent_of_harmonic": 14, "four_phonon_percent_of_heat_carrying_phonons_scattering": 4, "tunnelling_percent_of_conductivity": 6}, "ground_state": {"method": "r²SCAN", "program": "dft", "energy_above_hull_meV_per_atom": 46, "magnetic_order": "none"}, "notes_on_the_results": {"notes": ["The conductivity would be 4% higher without four-phonon scattering, and 1% lower in the relaxation-time approximation.", "Our own correction for the longest sound waves, which phono3py's mesh samples poorly, gives 15% of the conductivity.", "The grains' walls are taken to scatter every phonon. The conductivity in grains includes 0.46 W/(m K) of tunnelling, which was calculated again with the walls' scattering added to the modes' widths. The values by axis within one grain include tunnelling.", "Tunnelling isn't calculated again for the mean values without four-phonon scattering and with one isotope of each element, but is held at 0.48 W/(m K).", "By the fitted force constants, the lowest optical mode at Γ is 134 cm⁻¹, moving the atoms mostly perpendicular to c, with 52% of its kinetic energy on Y, 36% on N and 12% on W; and the lowest mode of the waves that double the cell, at q = (1/2, 0, 1/2), is 83 cm⁻¹, moving the atoms mostly perpendicular to c, with 48% of its kinetic energy on W, 40% on Y and 12% on N. A mode can be low because its atoms are heavy, so these shares needn't show which atom is held most loosely.", "A separate calculation of its harmonic spectrum, by frozen waves, found no imaginary mode at its own wavevectors.", "The remaining notes are on the crystal's structure and ground state.", "The crystal lies 46 meV per atom above another structure of this formula, one from our own calculations in space group Pnma."]}, "run_times": {"this_property": ["Drawing of randomly displaced supercells: 2 s on 4 vCPUs (Intel Xeon).", "r²SCAN single point, 76 runs: from 5 s (50 atoms, 12 k-points) to 20 s (50 atoms, 3×3×3 k-mesh) on 16 vCPUs (AMD EPYC), summing to 11 min.", "r²SCAN single point, 70 runs: from 10 s (40 atoms, 9 k-points) to 26 s (40 atoms, 12 k-points) on 4 vCPUs (AMD EPYC), summing to 22 min.", "r²SCAN DFPT permittivity and Born charges with their ground state (10 atoms, 5×5×5 k-mesh, further k-points of its own for the field's response): 14 s on 16 vCPUs (AMD EPYC).", "phono3py and FourPhonon, phonon Boltzmann transport with three-phonon scattering and randomly sampled four-phonon processes, after a fit of force constants to given forces (10 atoms, 729 three-phonon q-points): 2.5 min on 16 vCPUs (AMD EPYC).", "Together these used 5.1 vCPU-hours."]}}